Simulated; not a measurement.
{"material": "Ge/GaAs₀.₈₁₂₅P₀.₁₈₇₅ on Ge(110)", "family": "junctions between semiconductors of different families", "design": {"substrate": "Ge", "face": "110", "first": "Ge", "second": "GaAs0.8125P0.1875"}, "junction": "Ge/GaAs₀.₈₁₂₅P₀.₁₈₇₅ on Ge(110)", "substrate": "Ge", "face": "110", "method": "VASP. Each layer is strained to the substrate's lattice and relaxed in r²SCAN+rVV10. Its band edges are HSE06's, plus the shift that spin–orbit coupling gives the valence edge in r²SCAN. A superlattice of the two, relaxed in r²SCAN, lines them up. An alloy's conduction edge is the centre of its lowest unfolded valley. Its valence edge comes from the centre of its cell's three top levels, split again by the standard three-band formula, with its parents' calculated splitting under this strain and the cell's own strength of spin–orbit coupling.", "check_against_measurements": {"summary": "Against 14 measured junctions between families, the barrier for holes missed by 0.38 eV on average and by up to 0.75. Ten have germanium or its tin alloy as one side, six of them from one laboratory, and all ten steps came out too large in size. Only two join a III–V to a II–VI, and both came out about 0.2 eV too small. The other two, with silicon and copper chloride, came out 0.6 eV too small, and silicon-rich layers were left out of these rules after that was seen. Ten were measured on (001), where the offset depends on the interface's make-up, and all were calculated on (110). Barriers for electrons missed by 0.34 on average, their changes were no better than predicting none, and the gaps weren't scored.", "properties": {"barrier for holes": {"bar": "missed, with values 0.38 eV off on average against a bar of 0.34, though its error in a change is 0.17 where predicting no change has 0.49", "least_change_taken_as_resolved": "0.65 eV"}}, "failed": {"barrier for electrons": "an error in a change of 0.34 eV, against a bar of 0.17 and 0.33 for predicting no change"}}, "limits": "The atoms are at rest and the interfaces abrupt. Each layer is taken as coherent and uniform, whether or not it could be grown so. This method's gaps are mostly too small, by up to about 0.3 eV in cubic III–V compounds, 0.5 in cubic II–VI ones and 0.9 in ZnO, so it can close a narrow gap that is really open. Real interfaces between families mix and dope each other, which is left out. Against the centre of the top levels in cells of 256 atoms, in r²SCAN without spin–orbit coupling, an alloy's valence edge was mostly within 0.04 eV, but up to 0.12 too low in alloys of very unlike anions, whose highest, partly localised level lay up to 0.18 above it. The small cell also mixes the valleys, so the conduction edge can lie 0.3 eV above the cell's lowest level, and is then uncertain by about 0.1.", "definition": "A barrier is the step in energy that a carrier meets in passing from the first layer into the second, as the mean of the superlattice's two interfaces. For electrons it is the second layer's conduction edge less the first's, and for holes the first layer's valence edge less the second's.", "barriers_eV": {"HSE06": {"electrons": 0.077, "holes": 0.626}, "HSE06 with spin–orbit coupling": {"electrons": 0.077, "holes": 0.647}}, "alignment_as_calculated": "of type I, with both carriers in the first layer, though its smaller barrier is near enough to zero for the method's error to change the type", "first_layer": {"material": "Ge", "cell": "four atoms", "unstrained_a_by_Vegards_law_A": 5.65, "mean_strain_in_plane_percent": 0.0, "strain_along_growth_axis_percent": -0.0, "mean_tensile_stress_in_plane_GPa": -0.1, "mean_bond_lengths_A": {"Ge–Ge": 2.447}, "band_gap_eV": {"HSE06": 0.812, "HSE06 with spin–orbit coupling": 0.716}, "HSE06_valleys_above_conduction_edge_eV": {"L": [-0.0, -0.0, 0.0, 0.0], "Γ": [0.09], "Δ": [0.24, 0.24, 0.24], "X": [0.44, 0.44, 0.44]}, "r2SCAN_splitting_of_top_two_valence_bands_eV": 0.0, "structure_before_relaxing": {"cell_A": [[3.995, 0.0, 0.0], [0.0, 5.65, 0.0], [0.0, 0.0, 3.995]], "symbols": ["Ge", "Ge", "Ge", "Ge"], "positions_A": [[0.0, 0.0, 0.999], [0.0, 1.412, 2.996], [1.998, 2.825, 2.996], [1.998, 4.238, 0.999]]}, "structure_after_relaxing": {"cell_A": [[3.995, 0.0, 0.0], [0.0, 5.65, 0.0], [0.0, 0.0, 3.995]], "symbols": ["Ge", "Ge", "Ge", "Ge"], "positions_A": [[0.0, 0.0, 0.999], [0.0, 1.412, 2.996], [1.998, 2.825, 2.996], [1.998, 4.238, 0.999]]}}, "second_layer": {"material": "GaAs0.8125P0.1875", "cell": "one special quasirandom structure of 32 atoms", "unstrained_a_by_Vegards_law_A": 5.611, "mean_strain_in_plane_percent": 0.7, "strain_along_growth_axis_percent": -0.46, "mean_tensile_stress_in_plane_GPa": 1.2, "mean_bond_lengths_A": {"Ga–As": 2.45, "Ga–P": 2.385}, "band_gap_eV": {"HSE06": 1.515, "HSE06 with spin–orbit coupling": 1.44}, "HSE06_valleys_above_conduction_edge_eV": {"Γ": [0.0], "L": [0.22, 0.22, 0.34, 0.34], "Δ": [0.48, 0.48, 0.5], "X": [0.51, 0.51, 0.51]}, "splitting_of_top_two_valence_bands_from_its_parents_under_this_strain_eV": 0.053, "small_cells_own_highest_level_above_the_valence_edge_eV": 0.005, "structure_before_relaxing": {"cell_A": [[7.99, 0.0, 0.0], [0.0, 11.3, 0.0], [0.0, 0.0, 7.902]], "symbols": ["Ga", "As", "Ga", "As", "Ga", "As", "Ga", "As", "Ga", "As", "Ga", "As", "Ga", "As", "Ga", "P", "Ga", "As", "Ga", "As", "Ga", "As", "Ga", "P", "Ga", "As", "Ga", "As", "Ga", "As", "Ga", "P"], "positions_A": [[0.0, 0.0, 0.988], [0.0, 1.412, 2.963], [1.998, 2.825, 2.963], [1.998, 4.238, 0.988], [0.0, 0.0, 4.939], [0.0, 1.412, 6.914], [1.998, 2.825, 6.914], [1.998, 4.238, 4.939], [0.0, 5.65, 0.988], [0.0, 7.062, 2.963], [1.998, 8.475, 2.963], [1.998, 9.888, 0.988], [0.0, 5.65, 4.939], [0.0, 7.062, 6.914], [1.998, 8.475, 6.914], [1.998, 9.888, 4.939], [3.995, 0.0, 0.988], [3.995, 1.412, 2.963], [5.993, 2.825, 2.963], [5.993, 4.238, 0.988], [3.995, 0.0, 4.939], [3.995, 1.412, 6.914], [5.993, 2.825, 6.914], [5.993, 4.238, 4.939], [3.995, 5.65, 0.988], [3.995, 7.062, 2.963], [5.993, 8.475, 2.963], [5.993, 9.888, 0.988], [3.995, 5.65, 4.939], [3.995, 7.062, 6.914], [5.993, 8.475, 6.914], [5.993, 9.888, 4.939]]}, "structure_after_relaxing": {"cell_A": [[7.99, 0.0, 0.0], [0.0, 11.3, 0.0], [0.0, 0.0, 7.899]], "symbols": ["Ga", "As", "Ga", "As", "Ga", "As", "Ga", "As", "Ga", "As", "Ga", "As", "Ga", "As", "Ga", "P", "Ga", "As", "Ga", "As", "Ga", "As", "Ga", "P", "Ga", "As", "Ga", "As", "Ga", "As", "Ga", "P"], "positions_A": [[-0.007, 0.008, 0.987], [-0.008, 1.405, 2.986], [1.998, 2.807, 2.974], [1.998, 4.24, 0.987], [-0.001, -0.078, 4.937], [-0.008, 1.405, 6.887], [1.998, 2.807, 6.899], [1.998, 4.246, 4.937], [-0.001, 5.668, 0.987], [-0.007, 7.079, 2.984], [1.998, 8.497, 3.016], [1.998, 9.891, 0.987], [-0.047, 5.612, 4.937], [-0.007, 7.079, 6.889], [1.998, 8.497, 6.857], [1.998, 9.891, 4.937], [4.002, 0.008, 0.987], [4.004, 1.405, 2.986], [5.993, 2.845, 3.013], [5.993, 4.242, 0.987], [3.996, -0.078, 4.937], [4.004, 1.405, 6.887], [5.993, 2.845, 6.86], [5.993, 4.241, 4.937], [3.996, 5.668, 0.987], [4.002, 7.079, 2.984], [5.993, 8.506, 3.007], [5.993, 9.892, 0.987], [4.042, 5.612, 4.937], [4.002, 7.079, 6.889], [5.993, 8.506, 6.866], [5.993, 9.89, 4.937]]}}, "superlattice_before_relaxing": {"cell_A": [[7.99, 0.0, 0.0], [0.0, 11.3, 0.0], [0.0, 0.0, 31.778]], "symbols": ["Ge", "Ge", "Ge", "Ge", "Ge", "Ge", "Ge", "Ge", "Ge", "Ge", "Ge", "Ge", "Ge", "Ge", "Ge", "Ge", "Ge", "Ge", "Ge", "Ge", "Ge", "Ge", "Ge", "Ge", "Ge", "Ge", "Ge", "Ge", "Ge", "Ge", "Ge", "Ge", "Ge", "Ge", "Ge", "Ge", "Ge", "Ge", "Ge", "Ge", "Ge", "Ge", "Ge", "Ge", "Ge", "Ge", "Ge", "Ge", "Ge", "Ge", "Ge", "Ge", "Ge", "Ge", "Ge", "Ge", "Ge", "Ge", "Ge", "Ge", "Ge", "Ge", "Ge", "Ge", "Ga", "As", "Ga", "As", "Ga", "As", "Ga", "As", "Ga", "As", "Ga", "As", "Ga", "As", "Ga", "P", "Ga", "As", "Ga", "As", "Ga", "As", "Ga", "P", "Ga", "As", "Ga", "As", "Ga", "As", "Ga", "P", "Ga", "As", "Ga", "As", "Ga", "As", "Ga", "As", "Ga", "As", "Ga", "As", "Ga", "As", "Ga", "P", "Ga", "As", "Ga", "As", "Ga", "As", "Ga", "P", "Ga", "As", "Ga", "As", "Ga", "As", "Ga", "P"], "positions_A": [[7.99, 0.0, 0.999], [7.99, 1.412, 2.996], [1.998, 2.825, 2.996], [1.998, 4.238, 0.999], [7.99, 0.0, 4.994], [7.99, 1.412, 6.992], [1.998, 2.825, 6.992], [1.998, 4.238, 4.994], [7.99, 0.0, 8.989], [7.99, 1.412, 10.987], [1.998, 2.825, 10.987], [1.998, 4.238, 8.989], [7.99, 0.0, 12.984], [7.99, 1.412, 14.982], [1.998, 2.825, 14.982], [1.998, 4.238, 12.984], [7.99, 5.65, 0.999], [7.99, 7.062, 2.996], [1.998, 8.475, 2.996], [1.998, 9.888, 0.999], [7.99, 5.65, 4.994], [7.99, 7.062, 6.992], [1.998, 8.475, 6.992], [1.998, 9.888, 4.994], [7.99, 5.65, 8.989], [7.99, 7.062, 10.987], [1.998, 8.475, 10.987], [1.998, 9.888, 8.989], [7.99, 5.65, 12.984], [7.99, 7.062, 14.982], [1.998, 8.475, 14.982], [1.998, 9.888, 12.984], [3.995, 0.0, 0.999], [3.995, 1.412, 2.996], [5.993, 2.825, 2.996], [5.993, 4.238, 0.999], [3.995, 0.0, 4.994], [3.995, 1.412, 6.992], [5.993, 2.825, 6.992], [5.993, 4.238, 4.994], [3.995, 0.0, 8.989], [3.995, 1.412, 10.987], [5.993, 2.825, 10.987], [5.993, 4.238, 8.989], [3.995, 0.0, 12.984], [3.995, 1.412, 14.982], [5.993, 2.825, 14.982], [5.993, 4.238, 12.984], [3.995, 5.65, 0.999], [3.995, 7.062, 2.996], [5.993, 8.475, 2.996], [5.993, 9.888, 0.999], [3.995, 5.65, 4.994], [3.995, 7.062, 6.992], [5.993, 8.475, 6.992], [5.993, 9.888, 4.994], [3.995, 5.65, 8.989], [3.995, 7.062, 10.987], [5.993, 8.475, 10.987], [5.993, 9.888, 8.989], [3.995, 5.65, 12.984], [3.995, 7.062, 14.982], [5.993, 8.475, 14.982], [5.993, 9.888, 12.984], [7.983, 0.008, 16.968], [7.982, 1.405, 18.967], [1.998, 2.807, 18.954], [1.998, 4.24, 16.968], [7.989, 11.222, 20.917], [7.982, 1.405, 22.868], [1.998, 2.807, 22.88], [1.998, 4.246, 20.917], [7.989, 5.668, 16.968], [7.983, 7.079, 18.965], [1.998, 8.497, 18.997], [1.998, 9.891, 16.968], [7.943, 5.612, 20.917], [7.983, 7.079, 22.87], [1.998, 8.497, 22.837], [1.998, 9.891, 20.917], [4.002, 0.008, 16.968], [4.004, 1.405, 18.967], [5.993, 2.845, 18.994], [5.993, 4.242, 16.968], [3.996, 11.222, 20.917], [4.004, 1.405, 22.868], [5.993, 2.845, 22.841], [5.993, 4.241, 20.917], [3.996, 5.668, 16.968], [4.002, 7.079, 18.965], [5.993, 8.506, 18.988], [5.993, 9.892, 16.968], [4.042, 5.612, 20.917], [4.002, 7.079, 22.87], [5.993, 8.506, 22.847], [5.993, 9.89, 20.917], [7.983, 0.008, 24.866], [7.982, 1.405, 26.865], [1.998, 2.807, 26.853], [1.998, 4.24, 24.867], [7.989, 11.222, 28.816], [7.982, 1.405, 30.766], [1.998, 2.807, 30.779], [1.998, 4.246, 28.816], [7.989, 5.668, 24.867], [7.983, 7.079, 26.863], [1.998, 8.497, 26.896], [1.998, 9.891, 24.866], [7.943, 5.612, 28.816], [7.983, 7.079, 30.768], [1.998, 8.497, 30.736], [1.998, 9.891, 28.816], [4.002, 0.008, 24.866], [4.004, 1.405, 26.865], [5.993, 2.845, 26.892], [5.993, 4.242, 24.866], [3.996, 11.222, 28.816], [4.004, 1.405, 30.766], [5.993, 2.845, 30.739], [5.993, 4.241, 28.816], [3.996, 5.668, 24.867], [4.002, 7.079, 26.863], [5.993, 8.506, 26.886], [5.993, 9.892, 24.867], [4.042, 5.612, 28.816], [4.002, 7.079, 30.768], [5.993, 8.506, 30.745], [5.993, 9.89, 28.816]]}, "superlattice_after_relaxing": {"cell_A": [[7.99, 0.0, 0.0], [0.0, 11.3, 0.0], [0.0, 0.0, 31.778]], "symbols": ["Ge", "Ge", "Ge", "Ge", "Ge", "Ge", "Ge", "Ge", "Ge", "Ge", "Ge", "Ge", "Ge", "Ge", "Ge", "Ge", "Ge", "Ge", "Ge", "Ge", "Ge", "Ge", "Ge", "Ge", "Ge", "Ge", "Ge", "Ge", "Ge", "Ge", "Ge", "Ge", "Ge", "Ge", "Ge", "Ge", "Ge", "Ge", "Ge", "Ge", "Ge", "Ge", "Ge", "Ge", "Ge", "Ge", "Ge", "Ge", "Ge", "Ge", "Ge", "Ge", "Ge", "Ge", "Ge", "Ge", "Ge", "Ge", "Ge", "Ge", "Ge", "Ge", "Ge", "Ge", "Ga", "As", "Ga", "As", "Ga", "As", "Ga", "As", "Ga", "As", "Ga", "As", "Ga", "As", "Ga", "P", "Ga", "As", "Ga", "As", "Ga", "As", "Ga", "P", "Ga", "As", "Ga", "As", "Ga", "As", "Ga", "P", "Ga", "As", "Ga", "As", "Ga", "As", "Ga", "As", "Ga", "As", "Ga", "As", "Ga", "As", "Ga", "P", "Ga", "As", "Ga", "As", "Ga", "As", "Ga", "P", "Ga", "As", "Ga", "As", "Ga", "As", "Ga", "P"], "positions_A": [[7.987, 0.027, 1.036], [7.992, 1.506, 2.987], [1.998, 2.921, 3.001], [1.998, 4.266, 0.964], [7.99, 0.078, 4.978], [7.99, 1.487, 6.979], [1.998, 2.9, 6.995], [1.998, 4.315, 5.003], [7.99, 0.076, 8.977], [7.99, 1.489, 10.972], [1.998, 2.901, 10.99], [1.998, 4.313, 8.991], [7.99, 0.09, 12.972], [7.992, 1.446, 15.0], [1.998, 2.858, 14.941], [1.998, 4.328, 12.982], [7.99, 5.682, 1.022], [7.992, 7.149, 2.984], [1.998, 8.564, 2.984], [1.998, 9.916, 0.947], [7.991, 5.727, 4.98], [7.99, 7.139, 6.979], [1.998, 8.552, 6.99], [1.998, 9.964, 4.989], [7.99, 5.727, 8.977], [7.99, 7.14, 10.972], [1.998, 8.553, 10.994], [1.998, 9.963, 8.991], [7.991, 5.74, 12.971], [7.992, 7.091, 15.002], [1.998, 8.503, 14.956], [1.998, 9.977, 12.993], [3.998, 0.027, 1.036], [3.994, 1.506, 2.987], [5.993, 2.917, 2.985], [5.993, 4.267, 0.946], [3.996, 0.078, 4.978], [3.995, 1.487, 6.979], [5.993, 2.901, 6.99], [5.993, 4.315, 4.991], [3.996, 0.076, 8.977], [3.995, 1.489, 10.972], [5.993, 2.903, 10.993], [5.993, 4.313, 8.991], [3.996, 0.09, 12.972], [3.993, 1.446, 15.0], [5.993, 2.854, 14.956], [5.993, 4.327, 12.992], [3.996, 5.682, 1.022], [3.994, 7.149, 2.984], [5.993, 8.559, 2.99], [5.993, 9.917, 0.962], [3.995, 5.727, 4.98], [3.996, 7.139, 6.979], [5.993, 8.552, 6.991], [5.993, 9.963, 4.991], [3.995, 5.727, 8.977], [3.995, 7.14, 10.972], [5.993, 8.553, 10.992], [5.993, 9.963, 8.991], [3.995, 5.74, 12.971], [3.994, 7.091, 15.002], [5.993, 8.498, 14.95], [5.993, 9.976, 12.991], [7.987, -0.018, 16.939], [7.98, 1.317, 18.984], [1.998, 2.715, 18.957], [1.998, 4.197, 16.996], [7.99, 11.145, 20.935], [7.982, 1.33, 22.88], [1.998, 2.733, 22.878], [1.998, 4.17, 20.912], [7.99, 5.637, 16.949], [7.982, 6.998, 18.984], [1.998, 8.41, 19.016], [1.998, 9.849, 17.013], [7.942, 5.536, 20.933], [7.983, 7.003, 22.883], [1.998, 8.42, 22.844], [1.998, 9.815, 20.927], [3.998, -0.018, 16.939], [4.005, 1.317, 18.984], [5.993, 2.757, 19.012], [5.993, 4.199, 17.014], [3.996, 11.145, 20.935], [4.003, 1.33, 22.88], [5.993, 2.77, 22.846], [5.993, 4.164, 20.925], [3.996, 5.637, 16.949], [4.004, 6.998, 18.984], [5.993, 8.425, 19.002], [5.993, 9.85, 16.997], [4.043, 5.536, 20.933], [4.002, 7.003, 22.883], [5.993, 8.429, 22.852], [5.993, 9.814, 20.926], [7.984, -0.067, 24.876], [7.982, 1.331, 26.876], [1.998, 2.732, 26.845], [1.998, 4.165, 24.862], [7.99, 11.138, 28.82], [7.982, 1.355, 30.756], [1.998, 2.776, 30.815], [1.998, 4.16, 28.809], [7.989, 5.592, 24.876], [7.984, 7.003, 26.874], [1.998, 8.421, 26.887], [1.998, 9.817, 24.865], [7.943, 5.524, 28.821], [7.981, 7.034, 30.753], [1.998, 8.471, 30.754], [1.998, 9.81, 28.797], [4.002, -0.067, 24.876], [4.003, 1.331, 26.876], [5.993, 2.77, 26.884], [5.993, 4.168, 24.864], [3.995, 11.138, 28.82], [4.003, 1.355, 30.756], [5.993, 2.818, 30.76], [5.993, 4.157, 28.799], [3.996, 5.592, 24.876], [4.002, 7.003, 26.874], [5.993, 8.428, 26.881], [5.993, 9.817, 24.866], [4.042, 5.524, 28.821], [4.004, 7.034, 30.753], [5.993, 8.488, 30.768], [5.993, 9.81, 28.799]]}, "run_times": ["r²SCAN+rVV10 relaxation of a strained layer in VASP, 2 runs (4 to 32 atoms): 65 to 1,449 s each on 16 vCPUs (AMD EPYC, Intel Xeon).", "r²SCAN and HSE06 levels of a strained layer in VASP, 2 runs (4 to 32 atoms): 246 to 1,465 s each on 16 vCPUs (AMD EPYC, Intel Xeon).", "r²SCAN levels of a strained layer, without and with spin–orbit coupling, in VASP, 2 runs (4 to 32 atoms): 62 to 381 s each on 16 vCPUs (AMD EPYC, Intel Xeon).", "r²SCAN relaxation of the superlattice in VASP (128 atoms): 2,113 s on 60 vCPUs (Intel Xeon)."]}